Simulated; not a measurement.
{"step": "cyclo[CCCHCHCH]* → CCHCHCHC*", "face": "NiAl(110)", "about": "Part of a network of reactions for the thermal atomic layer deposition of NiAl on itself. The slab was cut from the crystal at rev-vdW-DF2's lattice (a = 2.881 Å), and is 6.2 Å thick, with its lowest 50% of atoms held and Al and Ni outermost. In rev-vdW-DF2 it had the lowest surface energy of 8 endings of 5 low-index faces that aren't polar, each in its smallest cell, at chemical potentials midway between those of the film's equilibria with its two neighbouring solids. In rev-vdW-DF2's tests of this slab with Cl, CO and an adatom, a finer k-mesh than the energies' moved an energy of adsorption by up to 0.02 eV (1.2%), a wider cell (where the site was the same) by 0.01 eV (1.1%), and more held layers by 0.04 eV (2.9%), where the percentages are of those energies' mean size.", "method": "Plane-wave PAW DFT in our DFT code. rev-vdW-DF2 made the structures and vibrations, from starts that learned potentials proposed, and r²SCAN+rVV10, optB88-vdW and RPBE are single points on those structures. optB88-vdW is close kin to rev-vdW-DF2, so their agreement shows little, and RPBE has no dispersion, so it binds large fragments too weakly. A star marks what is adsorbed. Each fragment is alone in its cell on a clean face, where a film that grows is crowded and rough. Energies are electronic, with no zero-point energy unless they say so. The slab is Al32Ni32, with its lowest 32 atoms held, in a cell of 0.94 nm² by 25 Å, with a dipole correction. Its k-mesh is 2×2 shifted for structures and 3×3 for energies, which are extrapolated from a Gaussian smearing of 0.2 eV. Each energy had a search for lower electronic states. rev-vdW-DF2's also tested for a magnet, and the other methods have spin only where it found one. Wavenumbers are with the slab held still, so by the reduced mass the stretch of a bond to one of its atoms is too low, by up to about half where that atom is much the lighter. Reactants and products are each at their lowest found, and apart, from runs that aren't among those timed here. Atoms count as bonded within 1.22 times the sum of their covalent radii plus 0.1 Å, and hollows of different stacking aren't told apart.", "search": "The learned potential PET-MAD began 18 scans and 40 guesses with the bonds half made, and refined the lowest, which it also tried at 24 other places. Another learned potential climbed from 32 copies of the lowest tops. DFT tried 2 of the lowest paths, and a lower one may exist. Moves between sites and conformers are taken to be faster than the step. One calculator jumped between all these structures, which is the likely cause of any warning on its trajectory's energy.", "known_errors": ["Against 15 barriers of small molecules on Ru, Rh, Ir and NiAl, derived from measurements (three are those of functionals that match molecular beams, one of them RPBE), the mean absolute error was 0.41 eV (46% of the mean size) in rev-vdW-DF2, 0.50 (55%) in r²SCAN+rVV10, 0.35 (39%) in optB88-vdW and 0.16 (18%) in RPBE. On average rev-vdW-DF2 put the 7 from the gas 0.56 eV (77%) too low, the 5 splittings on the surface 0.29 eV (31%) too low and the 3 recombinations 0.28 eV (22%) too high. In rev-vdW-DF2, 29 differences between them of over 0.2 eV (0.87 on average) were 58% off, and 86% had the right sign. So rev-vdW-DF2 missed our pass mark (0.2 eV and 25%, with differences under 50% off and 85% right in sign). RPBE met it. Trends between faces are barely tested. No measured case had a halogen, a precursor or a large ligand, or was on Mo or a silicide.", "A random 162 steps were searched again on PET-MAD alone, about three times as hard and from another seed. In rev-vdW-DF2 its top was over 0.1 eV lower (about 14% of a typical barrier) in 24, and that much higher in 11. Only 10 of the lower ones were converged saddles that lead to the products, and those were at most 0.5 eV lower.", "As a test of the program alone, VASP made r²SCAN+rVV10 single points on the same structures for 1099 steps of smaller fragments without spin. Its barriers differed from our DFT code's by a mean 0.004 eV (0.6% of their mean size), and by at most 0.03."], "outcome": "The top is a saddle that was converged on DFT's forces, with a negative curvature along its mode. DFT relaxations from its two sides gave the structures before and after it. Those could stop at 0.05 eV/Å, so either may be a shelf and no true minimum.", "top_above_the_reactants_eV": {"rev-vdW-DF2": 0.7, "r²SCAN+rVV10": 0.76, "optB88-vdW": 0.7, "RPBE": 0.78, "range": "0.08 eV, 11% of their mean size (0.06 eV without RPBE)"}, "reaction_energy_eV": {"rev-vdW-DF2": -0.09, "r²SCAN+rVV10": -0.18, "optB88-vdW": -0.06, "RPBE": -0.02, "range": "0.16 eV, of values near zero (0.12 eV without RPBE)", "signs": "too near zero to tell"}, "rates": {"about": "By transition-state theory, at kT/h over the highest in free energy of the top and the two sides, with no tunnelling, diffusion or count of equivalent paths. Where two fragments meet, a constant is per site, and is to be multiplied by both coverages. The adsorbate's atoms vibrate harmonically on a rigid slab, with imaginary modes and those under 50 cm⁻¹ raised to that, which understates the entropy of what is loosely bound.", "°C": [200, 300, 400], "forward": {"rev-vdW-DF2_zero_point_change_to_the_top_eV": -0.06, "rev-vdW-DF2_prefactor_over_the_top_at_300_°C_per_s": "6.8e+12", "log10_rate_constant_per_s": {"rev-vdW-DF2": [6.0, 7.2, 8.1], "r²SCAN+rVV10": [5.3, 6.7, 7.6], "optB88-vdW": [6.0, 7.3, 8.1], "RPBE": [5.2, 6.6, 7.5], "range": [0.8, 0.7, 0.6], "range_without_RPBE": [0.7, 0.6, 0.5]}}, "backward": {"rev-vdW-DF2_zero_point_change_to_the_top_eV": -0.02, "rev-vdW-DF2_prefactor_over_the_top_at_300_°C_per_s": "9.3e+12", "log10_rate_constant_per_s": {"rev-vdW-DF2": [4.8, 6.2, 7.3], "r²SCAN+rVV10": [3.2, 4.9, 6.2], "optB88-vdW": [5.1, 6.5, 7.5], "RPBE": [4.7, 6.2, 7.3], "range": [1.9, 1.6, 1.3], "range_without_RPBE": [1.9, 1.6, 1.3]}}}, "in_rev-vdW-DF2": {"apart": {"cyclo[CCCHCHCH]*": "C to 2 Al and 1 Ni (×2)", "CCHCHCHC*": "C to 1 Al and 2 Ni; C to 2 Al and 2 Ni"}, "along_the_path": {"before": {"eV_against_the_top_on_the_structures_mesh": -0.61, "parting_C1–C2_Å": 1.48, "bonded": "C to 1 Al and 1 Ni (×2)"}, "top": {"eV_against_the_top_on_the_structures_mesh": 0.0, "parting_C1–C2_Å": 2.06, "bonded": "C to 1 Al and 2 Ni; C to 2 Al and 1 Ni"}, "after": {"eV_against_the_top_on_the_structures_mesh": -0.27, "parting_C1–C2_Å": 2.65, "bonded": "C to 1 Al and 2 Ni; C to 2 Al and 1 Ni"}}, "at_the_top": {"bonds_to_the_slab_Å": {"C1–Ni(s)": [1.98, 2.0], "C1–Al(s)": [2.11], "C2–Ni(s)": [1.94], "C2–Al(s)": [2.08, 2.08]}, "own_bonds_Å": {"C2–C3": 1.41, "C3–H4": 1.09, "C3–C5": 1.39, "C5–H6": 1.09, "C1–C7": 1.41, "C5–C7": 1.4, "C7–H8": 1.09}, "bader_charge_e": -1.95, "bader_charges_e": {"C1": -0.87, "C2": -1.16, "C3": -0.0, "H4": 0.04, "C5": -0.02, "H6": 0.03, "C7": -0.01, "H8": 0.04}, "work_function_eV": {"clean": 4.89, "with_it": 4.41}, "d_band_centre_of_the_bonded_atoms_when_clean_eV": -1.53, "largest_move_of_a_slab_atom_Å": 0.27, "wavenumbers_cm-1": "249i 85 147 188 250 326 345 459 534 664 721 807 822 898 1064 1080 1145 1194 1303 1413 1444 3055 3060 3109", "structure_Å": "C1 0.00 0.00 1.11; C2 -2.03 -0.31 1.30; C3 -2.07 -0.20 2.70; H4 -3.03 -0.23 3.23; C5 -0.87 0.00 3.37; H6 -0.79 0.10 4.45; C7 0.21 0.16 2.50; H8 1.19 0.48 2.86; Al(s) 1.49 -1.03 0.03; Ni(s) 0.66 1.44 -0.10; Ni(s) -1.00 -1.25 -0.05; Al(s) -1.89 1.36 0.06; Al(s) -3.53 -1.01 0.04"}}, "run_times": ["a search for a fragment's poses with the learned potential PET-MAD (72 atoms): 732 s on 16 vCPUs (AMD EPYC).", "a search for a step's saddles with the learned potential PET-MAD (72 atoms): 586 s on 16 vCPUs (AMD EPYC).", "rev-vdW-DF2 search for a saddle and its ends in our DFT code, with the learned potential PET-MAD choosing the steps (72 atoms): 410 s on 16 vCPUs (AMD EPYC).", "rev-vdW-DF2 relaxation of a slab in our DFT code (64 atoms): 23 s on 16 vCPUs (AMD EPYC).", "rev-vdW-DF2 single point on a slab in our DFT code, with a search for lower electronic states, 3 runs (64 to 72 atoms): 12 to 166 s each on 16 vCPUs (AMD EPYC).", "r²SCAN+rVV10 single point on a slab in our DFT code, with a search for lower electronic states, 2 runs (64 to 72 atoms): 68 to 142 s each on 16 vCPUs (AMD EPYC).", "optB88-vdW single point on a slab in our DFT code, with a search for lower electronic states, 2 runs (64 to 72 atoms): 25 to 32 s each on 16 vCPUs (AMD EPYC).", "RPBE single point on a slab in our DFT code, with a search for lower electronic states, 2 runs (64 to 72 atoms): 17 to 21 s each on 16 vCPUs (AMD EPYC).", "searches for saddles and their ends with a learned potential, and not DFT (72 atoms): 22 s on one shared H100.", "rev-vdW-DF2 force constants of an adsorbate by finite differences in our DFT code, 2 runs (72 atoms): 281 to 357 s each on 16 vCPUs (AMD EPYC)."]}